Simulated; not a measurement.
{"material": "amorphous Y₀.₉Si₀.₁O₁.₅₅ on monolayer MoS₂", "family": "amorphous insulators on monolayer channels", "design": {"channel": "MoS2", "host": "Y", "guest": "Si", "share": 0.1, "nitrogen": 0}, "what": "one periodic stack of amorphous Y₀.₉Si₀.₁O₁.₅₅ and monolayer MoS₂, with two interfaces", "formula": "Mo12Y38H8O69S24Si4", "method": "A stack is periodic, with one perfect trigonal prismatic sheet of 12 formula units between the two faces of a film of the insulator. The film was melted and quenched alone by the learned potential PET-MAD, with every mass set to 25 u, and four hydrogens on each face, which extra anions balance (two H₂O in an oxide). Restraints kept it within 21 Å, the anions apart, and each hydrogen on an anion near its face. That potential, with D3's dispersion, laid the sheet on the film and set the stack's height. Then r²SCAN+rVV10 relaxed its atoms for up to about eight steps at Γ, and r²SCAN at one other k-point lined up the sheet and the film's middle by the potentials at their atoms. The insulator's edges are medians over 6 cells of the glass alone, which PET-MAD quenched and r²SCAN relaxed. They are from PBE0 with 1/ε∞ of exact exchange, in one snapshot of PET-MAD's zero-point and 300 K vibrations. The sheet is cut from the 2H crystal, as r²SCAN+rVV10 relaxes that. Its edges are the free sheet's in HSE06, each moved as spin–orbit coupling moves r²SCAN's. The code is our DFT code, but for the crystal, the spin–orbit shifts and the glass's ε∞, which are VASP's.", "check_against_measurements": {"summary": "This method failed its check, against 20 barriers for holes by photoemission on MoS₂ and WS₂ of one or more layers. A change of insulator was 1.31 eV off (root mean square), where 0.5 was allowed and predicting no change gives 1.28. The values were 1.0 eV off, and the worst, one each of TiO₂ and ZnO, 2.5 eV. Three changes of channel on silica were 0.95 eV off, against 0.57. Six conduction edges by internal photoemission were from 0.4 eV too low to 1.4 eV too high. These figures are from before hydrogen was tethered to the anions in the melt. The channel's gap, which the barrier for electrons subtracts, is unchecked, as are the density, the permittivity and the bonds.", "properties": {}}, "caveats": ["The barriers rest on the dipoles of the film's faces, which the potential and the assumed amount of hydrogen set, and the standard errors leave that out. The potential feels no long-range field, and nothing keeps a film unpolarised. So a stack's barriers are for the film's middle, between faces whose own can differ by 2 eV. An insulator that is grown on a sheet may meet it quite differently, and its screening of the sheet's gap isn't included.", "A stack has a gap if r²SCAN gives it over 0.3 eV at its one k-point. The others are averaged in, and the mean is unsound if they are the majority.", "By our own rule, a cell is partly crystallised if its cations' strongest Bragg peak is over half a perfect crystal's. Glassy ones have 0.15 to 0.4 of it, and some lie between.", "The hybrid's gaps of these glasses can miss those of real films by about 2 eV either way. Silica's is 9.9 eV against a measured 8.9 (Afanas'ev and Stesmans, 2000).", "The quick quench leaves defects in some films, such as molecules of water, or silicon with under four anions."], "this_stack": {"electron_barrier_ev": 3.65, "hole_barrier_ev": 0.287, "r2scan_gap_at_one_k_point_ev": 0.967}, "mean_of_all_stacks": {"electron_barrier_ev": 3.695, "hole_barrier_ev": 0.24, "percent_with_a_gap": 100.0}, "partly_crystallised": false, "strongest_bragg_peak_of_the_cations": 0.242, "closest_pair_across_without_hydrogen": {"atoms": "S–O", "angstrom": 3.08}, "hydrogens_on_no_anion": 0, "oxygens_with_two_or_more_hydrogens": 0, "silicons_with_under_four_anions": 0, "quench_ps": 15.0, "structure_from_learned_potential": {"lattice_angstrom": [[11.0, 0.0, 0.0], [-5.5, 9.526, 0.0], [0.0, 0.0, 25.505]], "sites_fractional": [["Mo", 0.1536, 0.6601, 0.0616], ["S", 0.8193, 0.324, 0.0002], ["S", 0.8182, 0.3274, 0.1216], ["Mo", 0.3208, 0.9946, 0.0613], ["S", 0.9897, 0.6614, 0.9997], ["S", 0.9845, 0.6604, 0.1216], ["Mo", 0.1543, 0.1606, 0.0599], ["S", 0.8216, 0.8289, 0.9977], ["S", 0.8159, 0.824, 0.1175], ["Mo", 0.3204, 0.4939, 0.0595], ["S", 0.9875, 0.1621, 0.9993], ["S", 0.9864, 0.1593, 0.121], ["Mo", 0.4877, 0.8267, 0.0609], ["S", 0.1521, 0.4942, 0.9998], ["S", 0.1552, 0.4935, 0.1218], ["Mo", 0.4852, 0.3254, 0.0585], ["S", 0.1558, 0.9941, 0.9992], ["S", 0.1524, 0.9938, 0.1216], ["Mo", 0.6502, 0.6595, 0.057], ["S", 0.319, 0.3268, 0.9982], ["S", 0.322, 0.3284, 0.1202], ["Mo", 0.8192, 0.9944, 0.0593], ["S", 0.4837, 0.6612, 0.9979], ["S", 0.4875, 0.6588, 0.1202], ["Mo", 0.6518, 0.1591, 0.0607], ["S", 0.3211, 0.8278, 0.0018], ["S", 0.3213, 0.8276, 0.1223], ["Mo", 0.8201, 0.4936, 0.0596], ["S", 0.486, 0.1576, 0.999], ["S", 0.4874, 0.1629, 0.1213], ["Mo", 0.9876, 0.8272, 0.0596], ["S", 0.6534, 0.4918, 0.9972], ["S", 0.6507, 0.4949, 0.117], ["Mo", 0.9871, 0.3273, 0.0611], ["S", 0.6519, 0.9937, 0.9993], ["S", 0.6544, 0.9941, 0.1218], ["Y", 0.0577, 0.8036, 0.6188], ["Y", 0.5385, 0.5195, 0.4543], ["Y", 0.459, 0.6734, 0.33], ["Y", 0.8742, 0.7679, 0.5188], ["O", 0.4176, 0.9219, 0.3059], ["Y", 0.2184, 0.4253, 0.4106], ["O", 0.2468, 0.7538, 0.884], ["O", 0.1425, 0.418, 0.8369], ["O", 0.8935, 0.8862, 0.2324], ["Y", 0.844, 0.5057, 0.7078], ["O", 0.245, 0.5565, 0.7245], ["O", 0.6144, 0.1284, 0.589], ["O", 0.4027, 0.761, 0.5181], ["O", 0.3512, 0.1871, 0.6884], ["Y", 0.2333, 0.8549, 0.5002], ["O", 0.3087, 0.2983, 0.447], ["O", 0.8832, 0.2858, 0.6449], ["O", 0.4944, 0.4685, 0.6674], ["Y", 0.8755, 0.6952, 0.2889], ["O", 0.9283, 0.9415, 0.3254], ["O", 0.0738, 0.1673, 0.5642], ["O", 0.2486, 0.9692, 0.5751], ["O", 0.6424, 0.4062, 0.7552], ["O", 0.4373, 0.6298, 0.4163], ["O", 0.231, 0.6047, 0.332], ["O", 0.3931, 0.2767, 0.595], ["O", 0.6511, 0.4421, 0.5094], ["O", 0.8282, 0.698, 0.7243], ["O", 0.582, 0.7399, 0.7181], ["O", 0.031, 0.3075, 0.3577], ["O", 0.7766, 0.6886, 0.4447], ["O", 0.5592, 0.0939, 0.3846], ["Y", 0.3979, 0.0473, 0.6382], ["O", 0.5214, 0.1694, 0.8329], ["O", 0.5711, 0.6987, 0.6051], ["Y", 0.9877, 0.1412, 0.6471], ["Y", 0.7569, 0.7888, 0.6573], ["Y", 0.0606, 0.9398, 0.739], ["O", 0.431, 0.5259, 0.5275], ["O", 0.7885, 0.4705, 0.3201], ["Y", 0.7687, 0.3318, 0.2559], ["O", 0.9725, 0.3976, 0.241], ["O", 0.1518, 0.2252, 0.243], ["Y", 0.0715, 0.5751, 0.8375], ["Si", 0.359, 0.3131, 0.6539], ["O", 0.202, 0.9089, 0.6848], ["O", 0.7215, 0.3887, 0.6296], ["Y", 0.1198, 0.0239, 0.2807], ["O", 0.0294, 0.1284, 0.7333], ["O", 0.0394, 0.6166, 0.6578], ["O", 0.0992, 0.8223, 0.2723], ["O", 0.3011, 0.8438, 0.4217], ["Y", 0.5506, 0.4297, 0.3082], ["Y", 0.4227, 0.2269, 0.7692], ["Y", 0.2032, 0.7907, 0.3421], ["O", 0.6601, 0.6657, 0.3084], ["Y", 0.663, 0.2367, 0.5031], ["Y", 0.5969, 0.5763, 0.7631], ["Y", 0.1752, 0.35, 0.7565], ["O", 0.2443, 0.5608, 0.5859], ["O", 0.9039, 0.4454, 0.7817], ["O", 0.3566, 0.4387, 0.3237], ["O", 0.5714, 0.3977, 0.3925], ["O", 0.1264, 0.7586, 0.7882], ["O", 0.0404, 0.6858, 0.5409], ["Y", 0.1346, 0.4029, 0.2863], ["O", 0.0823, 0.9365, 0.4847], ["Y", 0.3852, 0.602, 0.6563], ["O", 0.8887, 0.4859, 0.8902], ["O", 0.703, 0.4925, 0.2326], ["Y", 0.8105, 0.5103, 0.4042], ["Y", 0.2483, 0.1613, 0.5257], ["Y", 0.3273, 0.9421, 0.8307], ["O", 0.8168, 0.6763, 0.5992], ["Si", 0.7168, 0.237, 0.6364], ["Y", 0.6014, 0.4959, 0.5853], ["O", 0.7938, 0.9052, 0.5418], ["O", 0.4086, 0.1092, 0.4853], ["O", 0.2267, 0.0501, 0.7966], ["O", 0.2007, 0.0272, 0.3615], ["O", 0.6663, 0.5506, 0.8436], ["O", 0.9837, 0.9391, 0.6544], ["O", 0.1909, 0.5026, 0.4868], ["O", 0.5291, 0.7814, 0.2495], ["Y", 0.3941, 0.1662, 0.4054], ["Y", 0.9831, 0.9174, 0.4038], ["O", 0.4249, 0.848, 0.6536], ["Y", 0.0113, 0.485, 0.58], ["O", 0.617, 0.1545, 0.6875], ["O", 0.7033, 0.1179, 0.2971], ["O", 0.4198, 0.9019, 0.7655], ["Y", 0.8996, 0.1216, 0.5113], ["Si", 0.3204, 0.5855, 0.5278], ["O", 0.5191, 0.2046, 0.2981], ["O", 0.9326, 0.0837, 0.4322], ["Y", 0.6028, 0.8987, 0.572], ["O", 0.7478, 0.9852, 0.6477], ["O", 0.2251, 0.3343, 0.6625], ["Y", 0.7386, 0.9127, 0.2862], ["O", 0.3816, 0.3967, 0.7771], ["O", 0.8038, 0.3203, 0.4315], ["O", 0.8715, 0.3019, 0.5364], ["O", 0.9786, 0.7159, 0.3711], ["Y", 0.5917, 0.9468, 0.713], ["Y", 0.816, 0.1603, 0.386], ["Y", 0.2319, 0.7449, 0.7186], ["Y", 0.5095, 0.871, 0.4332], ["O", 0.6426, 0.8948, 0.3644], ["Si", 0.5421, 0.0759, 0.3203], ["Y", 0.7156, 0.3736, 0.8316], ["O", 0.6574, 0.0289, 0.4896], ["H", 0.8831, 0.8686, 0.1952], ["H", 0.1217, 0.2167, 0.2071], ["H", 0.6749, 0.5073, 0.1984], ["H", 0.4776, 0.8302, 0.2436], ["H", 0.2762, 0.7516, 0.9194], ["H", 0.8862, 0.4998, 0.9272], ["H", 0.2075, 0.4205, 0.8626], ["H", 0.6861, 0.5999, 0.8764]]}, "structure_after_r2scan": {"lattice_angstrom": [[11.0, 0.0, 0.0], [-5.5, 9.526, 0.0], [0.0, 0.0, 25.505]], "sites_fractional": [["Mo", 0.0829, 0.6734, 0.0636], ["S", 0.7489, 0.3397, 0.0027], ["S", 0.7496, 0.3393, 0.1248], ["Mo", 0.2493, 0.0069, 0.0635], ["S", 0.9159, 0.6733, 0.0025], ["S", 0.916, 0.6742, 0.1247], ["Mo", 0.0824, 0.174, 0.063], ["S", 0.7494, 0.8411, 0.0014], ["S", 0.7461, 0.8396, 0.1235], ["Mo", 0.2488, 0.5073, 0.0627], ["S", 0.916, 0.1746, 0.0019], ["S", 0.9161, 0.1735, 0.1247], ["Mo", 0.4154, 0.8404, 0.0635], ["S", 0.0824, 0.5073, 0.002], ["S", 0.0835, 0.5071, 0.1249], ["Mo", 0.4151, 0.3398, 0.0626], ["S", 0.0828, 0.0069, 0.0021], ["S", 0.0831, 0.0077, 0.1242], ["Mo", 0.5816, 0.6738, 0.0623], ["S", 0.2486, 0.3401, 0.0014], ["S", 0.2496, 0.3412, 0.124], ["Mo", 0.749, 0.0076, 0.0629], ["S", 0.4149, 0.6743, 0.0015], ["S", 0.4155, 0.6731, 0.1243], ["Mo", 0.5818, 0.1731, 0.0635], ["S", 0.2486, 0.8405, 0.0026], ["S", 0.2493, 0.8402, 0.1252], ["Mo", 0.7489, 0.5069, 0.0635], ["S", 0.4156, 0.1726, 0.0018], ["S", 0.4155, 0.1743, 0.1247], ["Mo", 0.9153, 0.8404, 0.063], ["S", 0.5828, 0.5065, 0.0015], ["S", 0.5803, 0.5075, 0.1234], ["Mo", 0.917, 0.3408, 0.0636], ["S", 0.5816, 0.0071, 0.002], ["S", 0.5824, 0.0067, 0.1248], ["Y", 0.0777, 0.7959, 0.6183], ["Y", 0.5583, 0.5128, 0.453], ["Y", 0.475, 0.6636, 0.3287], ["Y", 0.8944, 0.7586, 0.5175], ["O", 0.4369, 0.9246, 0.3014], ["Y", 0.2337, 0.412, 0.4129], ["O", 0.2824, 0.7493, 0.8841], ["O", 0.1742, 0.4142, 0.8377], ["O", 0.9055, 0.8776, 0.2303], ["Y", 0.8687, 0.4966, 0.7065], ["O", 0.2715, 0.5544, 0.7262], ["O", 0.6346, 0.1221, 0.5883], ["O", 0.4239, 0.7564, 0.5166], ["O", 0.3624, 0.177, 0.6875], ["Y", 0.2536, 0.8492, 0.4993], ["O", 0.3289, 0.2908, 0.4472], ["O", 0.9019, 0.2824, 0.6455], ["O", 0.5155, 0.461, 0.6674], ["Y", 0.8946, 0.694, 0.289], ["O", 0.9437, 0.9276, 0.3242], ["O", 0.0938, 0.1614, 0.5635], ["O", 0.2676, 0.9627, 0.5742], ["O", 0.6714, 0.4016, 0.7553], ["O", 0.4506, 0.6173, 0.4145], ["O", 0.252, 0.6073, 0.3268], ["O", 0.4131, 0.2713, 0.5943], ["O", 0.6721, 0.4388, 0.5084], ["O", 0.8509, 0.6886, 0.7214], ["O", 0.6077, 0.7369, 0.7173], ["O", 0.0486, 0.3092, 0.3579], ["O", 0.7965, 0.6829, 0.4428], ["O", 0.5788, 0.0925, 0.3812], ["Y", 0.4174, 0.0407, 0.6373], ["O", 0.5506, 0.168, 0.8327], ["O", 0.5929, 0.6933, 0.6049], ["Y", 0.0095, 0.1391, 0.6465], ["Y", 0.7816, 0.7857, 0.6562], ["Y", 0.0915, 0.9459, 0.7371], ["O", 0.4532, 0.523, 0.5258], ["O", 0.8102, 0.469, 0.3188], ["Y", 0.7898, 0.3304, 0.2556], ["O", 0.9897, 0.3826, 0.2357], ["O", 0.1423, 0.2092, 0.2425], ["Y", 0.1014, 0.5707, 0.8363], ["Si", 0.378, 0.3072, 0.6531], ["O", 0.2246, 0.9019, 0.6836], ["O", 0.7392, 0.3829, 0.6285], ["Y", 0.1368, 0.0214, 0.2809], ["O", 0.0538, 0.1272, 0.7328], ["O", 0.0633, 0.61, 0.6569], ["O", 0.1173, 0.8219, 0.2699], ["O", 0.3225, 0.843, 0.4196], ["Y", 0.5703, 0.4252, 0.3068], ["Y", 0.4548, 0.2212, 0.7659], ["Y", 0.2247, 0.7914, 0.3399], ["O", 0.6763, 0.6594, 0.307], ["Y", 0.6845, 0.233, 0.5036], ["Y", 0.6236, 0.5717, 0.761], ["Y", 0.2038, 0.3467, 0.7562], ["O", 0.2687, 0.5574, 0.5857], ["O", 0.9318, 0.4405, 0.7821], ["O", 0.3721, 0.4299, 0.3183], ["O", 0.5892, 0.3907, 0.3905], ["O", 0.1566, 0.7554, 0.7898], ["O", 0.0622, 0.6795, 0.5402], ["Y", 0.1524, 0.401, 0.2863], ["O", 0.1015, 0.9296, 0.4837], ["Y", 0.4089, 0.5983, 0.6563], ["O", 0.9196, 0.4962, 0.8906], ["O", 0.7267, 0.4927, 0.2304], ["Y", 0.8309, 0.5072, 0.4032], ["Y", 0.2682, 0.1538, 0.5259], ["Y", 0.3555, 0.9392, 0.8299], ["O", 0.8389, 0.6715, 0.5981], ["Si", 0.7354, 0.2319, 0.6355], ["Y", 0.6226, 0.4913, 0.585], ["O", 0.8122, 0.896, 0.5396], ["O", 0.43, 0.1026, 0.4852], ["O", 0.2577, 0.048, 0.7952], ["O", 0.2198, 0.0242, 0.3603], ["O", 0.6947, 0.5518, 0.8425], ["O", 0.0086, 0.9377, 0.6537], ["O", 0.2101, 0.4976, 0.4872], ["O", 0.5468, 0.783, 0.2489], ["Y", 0.4136, 0.1586, 0.4059], ["Y", 0.0021, 0.912, 0.4036], ["O", 0.4479, 0.8418, 0.6531], ["Y", 0.0357, 0.4795, 0.5788], ["O", 0.6343, 0.1497, 0.6867], ["O", 0.7261, 0.1146, 0.2959], ["O", 0.4457, 0.9023, 0.7638], ["Y", 0.9196, 0.114, 0.5105], ["Si", 0.3423, 0.5816, 0.5273], ["O", 0.5472, 0.206, 0.2924], ["O", 0.957, 0.0843, 0.4305], ["Y", 0.6238, 0.8926, 0.5712], ["O", 0.7703, 0.9817, 0.646], ["O", 0.2465, 0.3327, 0.6615], ["Y", 0.7549, 0.9073, 0.2867], ["O", 0.4102, 0.3895, 0.7755], ["O", 0.8203, 0.3169, 0.431], ["O", 0.8936, 0.2944, 0.5362], ["O", 0.0008, 0.713, 0.3698], ["Y", 0.6164, 0.943, 0.7118], ["Y", 0.8338, 0.1586, 0.3863], ["Y", 0.2557, 0.7409, 0.7184], ["Y", 0.5282, 0.8655, 0.4323], ["O", 0.6569, 0.8863, 0.3634], ["Si", 0.564, 0.0758, 0.3171], ["Y", 0.7442, 0.3735, 0.8315], ["O", 0.6803, 0.0264, 0.4869], ["H", 0.8971, 0.8579, 0.1934], ["H", 0.076, 0.1908, 0.2146], ["H", 0.6954, 0.5127, 0.198], ["H", 0.4938, 0.8322, 0.2499], ["H", 0.3255, 0.7371, 0.9148], ["H", 0.9178, 0.5453, 0.9215], ["H", 0.248, 0.4209, 0.86], ["H", 0.7211, 0.606, 0.8742]]}, "definitions": "The barrier for holes is the channel's valence edge less the insulator's, and that for electrons is the insulator's conduction edge less the channel's. By our own rule, the glass's valence edge passes over one filled level for every 20 anions, which in oxides usually puts it 0.2 to 0.7 eV under the highest, and with nitrogen can put it further. Its conduction edge passes over up to as many empty levels that are spread over fewer than ten atoms.", "run_times": ["r²SCAN and HSE06 on the channel in our DFT code, 2 runs (3 to 12 atoms): 8 to 30 s each on 16 vCPUs (AMD EPYC, Intel Xeon).", "melt, quench and vibrations of the glass with PET-MAD, 6 runs (102 atoms): 940 to 2,115 s each on 4 vCPUs (AMD EPYC, Intel Xeon).", "r²SCAN relaxation of the glass in our DFT code, 6 runs (102 atoms): 167 to 469 s each on 16 vCPUs (AMD EPYC, Intel Xeon).", "levels of the glass in our DFT code, once with HSE06 and twice with dielectric-dependent PBE0, 6 runs (102 atoms): 212 to 444 s each on 16 vCPUs (AMD EPYC, Intel Xeon).", "melt and quench of the film with PET-MAD, 16 runs (119 atoms): 603 to 2,166 s each on 4 vCPUs (AMD EPYC, Intel Xeon).", "relaxation of the sheet on the film with PET-MAD and D3, 16 runs (155 atoms): 311 to 675 s each on 4 vCPUs (AMD EPYC).", "r²SCAN+rVV10 relaxation of the stack in our DFT code, 16 runs (155 atoms): 56 to 250 s each on 16 vCPUs (AMD EPYC, Intel Xeon)."]}